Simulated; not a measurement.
{"formula": "Li3Tl3PtO8", "space_group": "R-3m", "property": "spin–orbit splittings at the band edges", "method": {"name": "r²SCAN with spin–orbit coupling", "program": "dft", "known_error": "In our tests on 11 semiconductors with no atom heavier than tellurium, r²SCAN's split-off energies were typically 5% under the measured ones (in Carrier and Wei, arXiv:cond-mat/0403409), while its gaps are usually too narrow, and its spin splittings have had only one test against measurement (Sakano et al., arXiv:1205.3005)."}, "notes": ["The bands, and so the gap, were made self-consistent with spin–orbit coupling, with no atom moved.", "The crystal has an inversion, which with time reversal keeps every level twofold, so no band's spins are split.", "The remaining notes are on the crystal's structure and ground state.", "In our tests on compounds of Rh, Ir, Pd, Pt or Au with oxygen or a halogen, the gap in r²SCAN was typically 30 to 50% narrower than HSE06's, which may itself be too wide.", "With spin–orbit coupling a gap in r²SCAN is usually too narrow, so it needn't be nearer the real one than the gap without."], "structure": {"cell": {"a": 6.588, "c": 14.749}, "sites": [["Li", "9d", 0.5, 0, 0.5], ["Tl", "9e", 0.5, 0, 0], ["Pt", "3a", 0, 0, 0], ["O", "6c", 0, 0, 0.2491], ["O", "18h", 0.146, 0.854, 0.0762]], "relaxed_in": "r²SCAN", "starting_structure": "a guess, made by putting other elements into a known structure and scaling its cell"}, "values": {"r²SCAN_gap_without_the_coupling_eV": 1.22, "r²SCAN_gap_with_the_coupling_eV": 1.09, "valence_top_at": "Γ", "conduction_bottom_at": "Γ", "valence_split_off_energy_eV": 0.25, "valence_spin_splitting_meV": 0, "valence_spin_splitting_coefficient_α_eV_Å": 0, "conduction_spin_splitting_meV": 0, "conduction_spin_splitting_coefficient_α_eV_Å": 0}, "ground_state": {"method": "r²SCAN", "program": "dft", "energy_above_hull_meV_per_atom": 32, "magnetic_order": "none"}, "notes_on_the_results": {"notes": ["Without the coupling, the valence edge at Γ has three levels within 70 meV. With it, the second pair of levels there lies 234 meV lower than the first, and the third 273 meV lower. That fits one threefold level which the crystal field has split, with a split-off energy of 248 meV, though the levels' orbitals weren't examined. The coupling has the reverse of its sign in p orbitals, so papers often give this energy a minus sign.", "Without the coupling, the conduction edge isn't a threefold level that lies clear of the other bands, so it gets no split-off energy."]}, "run_times": {"this_property": ["r²SCAN+SOC single point with band energies (15 atoms, 4×4×4 k-mesh, with a search for the band edges over many further k-points): 9 s on 16 vCPUs (Intel Xeon)."]}}